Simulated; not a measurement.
{"formula": "Zr3ZnC", "space_group": "Cmcm", "property": "electron–phonon coupling and superconductivity", "method": {"name": "Harmonic phonons and their coupling to the electrons by linear response in r²SCAN, without spin–orbit coupling, and then the isotropic Eliashberg equations, with an assumed μ* of 0.13, the conventional value (arXiv:cond-mat/9604124), which we take at the phonons' root mean square energy", "program": "dft", "known_error": "In our tests on 39 superconductors it gave 0.3 to 5.5 times the measured transition temperature, and typically 1.3 times, on 20 its λ was typically 1.5 times the value inferred from experiment, and a few metals that hardly superconduct, or don't, got transitions of up to 12 K."}, "notes": ["The mesh of phonons stands for a supercell 12 Å wide. The electrons' smearing of 0.4 eV, with which the phonons were calculated, can hide a weak charge-density wave. For the sums over the Fermi surface, the phonons and their coupling were interpolated onto a much denser mesh.", "With an eighth of the points on the mesh for the Fermi surface, λ comes out within 1%, and the transition within 0.1 K. The full mesh's density of states is within 3% of the converged one. The phonons' own mesh wasn't refined. At q = (0, 0, 0.5), q = (0, 1, 0), q = (0.5, 0.5, 0) and q = (0.5, 0.5, 0.5) in the reciprocal axes of the cell that is given, where a distortion would double the primitive cell, the phonons are merely interpolated, so an instability there could be missed.", "Our own script gets the gap at 0 K, which is Δ and not 2Δ, from the isotropic transition by Mitrović's fit, the coherence length from that gap, and the penetration depth from λ and the plasma energy, as means over directions for a crystal without defects."], "caution": "Some of these results are doubtful; see the notes after them.", "values": {"electron_phonon_coupling_lambda": 0.47, "lambda_by_the_element_that_moves": {"Zr": 0.31, "Zn": 0.13, "C": 0.03}, "three_lowest_branches_share_of_lambda_percent": 35, "most_strongly_coupled_share_of_the_zone_that_gives_half_of_lambda_percent": 39, "superconducting_temperature_K": 0.87, "superconducting_temperature_at_other_mu_star_K": {"0.10": 1.6, "0.16": 0.42}, "superconducting_temperature_anisotropic_K": 0.99, "superconducting_temperature_by_mcmillans_formula_K": 0.99, "superconducting_temperature_by_allen_and_dynes_formula_K": 1.0, "superconducting_gap_meV": 0.13, "london_penetration_depth_nm": 76, "coherence_length_nm": 350, "sommerfeld_coefficient_with_phonon_enhancement_mJ_per_K2_per_mol_of_formula_units": 11, "states_of_both_spins_at_fermi_level_per_eV_per_atom": 0.63, "plasma_energy_eV": 3.1, "root_mean_square_fermi_speed_1e6_m_per_s": 0.33, "coupling_weighted_logarithmic_mean_phonon_energy_meV": 16, "coupling_weighted_root_mean_square_phonon_energy_meV": 22, "lambda_times_mean_square_phonon_energy_meV2": 240, "phonon_energy_below_which_half_of_lambda_lies_meV": 16, "highest_phonon_energy_meV": 69}, "structure": {"cell": {"a": 3.385, "b": 11.599, "c": 9.041}, "sites": [["Zr", "4c", 0, 0.0505, 0.25], ["Zr", "8f", 0, 0.3725, 0.0496], ["Zn", "4c", 0, 0.7465, 0.25], ["C", "4a", 0, 0, 0]], "relaxed_in": "r²SCAN", "starting_structure": "a calculated one, made by putting other elements into a structure from the Materials Project or the Crystallography Open Database and relaxing it with the learned potential PET-OMat"}, "ground_state": {"method": "r²SCAN", "program": "dft", "energy_above_hull_meV_per_atom": 0, "magnetic_order": "none"}, "notes_on_the_results": {"notes": ["The anisotropic transition temperature is from equations that let the gap vary over the Fermi surface, and follow the density of states away from the Fermi level. At a quarter of that temperature, the middle 90% of the states at the Fermi level have gaps of 0.108 to 0.185 meV, a spread of 54% of their mean. With a transition under 1 K, that spread is unsure, and isn't among the values."]}, "run_times": {"this_property": ["r²SCAN single point, 2 runs (10 atoms): 12 s (81 k-points) and 31 s (576 k-points) on 4 vCPUs (Intel Xeon).", "r²SCAN relaxation (10 atoms, 288 k-points, 3 steps): 11 s on 16 vCPUs (Intel Xeon).", "r²SCAN DFPT electron–phonon coupling with its ground state, Boltzmann resistivity and Eliashberg equations (10 atoms, 270 k-points, 10-point q-mesh, 5,120-point fine k- and q-mesh): 69 min on 60 vCPUs (Intel Xeon).", "Together these used 69 vCPU-hours."]}}